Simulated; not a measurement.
{"formula": "Cs4HfSe4", "space_group": "I-42m", "property": "Bader charges", "method": {"name": "r²SCAN+rVV10, with Bader's analysis of the density", "program": "our DFT code", "known_error": "In our tests on over 100 crystals, our DFT code's and VASP's mean charges of an element differed by 0.01 e in the median, and by about 0.3 e at most, in perchlorates, where our DFT code's match a calculation with all the electrons."}, "notes": ["A Bader charge is not an oxidation state: in a salt it's usually smaller, and in an alloy it also counts how the atoms share the space.", "Our own script averages the atoms' charges, and gives any maximum of the density on a bond between two like atoms of a non-metal or metalloid to those atoms.", "The values leave out spin–orbit coupling.", "The remaining notes are on the crystal's structure and ground state.", "The gap in r²SCAN+rVV10 is typically 20 to 30% too narrow, by our tests."], "caution": "The crystal's structure or ground state is in some doubt; see the notes after the results.", "values": {"mean_charges_e": {"Cs": 0.78, "Hf": 1.93, "Se": -1.27}, "mean_basin_volumes_Å3": {"Cs": 41.1, "Hf": 15.1, "Se": 47.5}}, "structure": {"cell": {"a": 7.24, "c": 14.322}, "sites": [["Cs", "8i", 0.1929, 0.1929, 0.3555], ["Hf", "2a", 0, 0, 0], ["Se", "8i", 0.1986, 0.1986, 0.1029]], "relaxed_in": "r²SCAN+rVV10", "starting_structure": "a calculated one from the Alexandria database"}, "ground_state": {"method": "r²SCAN+rVV10", "program": "our DFT code", "energy_above_hull_meV_per_atom": 29, "magnetic_order": "none"}, "notes_on_the_results": {"notes": ["The remaining notes are on the crystal's structure and ground state.", "The crystal lies 29 meV per atom above another structure of this formula, one built by analogy with a form of Cs₄SiSe₄, in space group P-43n."]}, "run_times": {"this_property": ["Our DFT code, r²SCAN+rVV10 single point with Bader charges (9 atoms, 5×5×5 k-mesh): 60 s on 4 vCPUs (Intel Xeon)."]}}